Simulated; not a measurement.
{"formula": "BaYF5", "space_group": "C2/c", "property": "Seebeck coefficient against doping and temperature", "of": {"carriers": "electrons"}, "method": {"name": "Boltzmann equation at a constant relaxation time, on r²SCAN's bands with spin–orbit coupling", "program": "The DFT code and BoltzTraP2 26.3.1", "known_error": "In our only tests with gaps over 1 eV in r²SCAN, on three oxides and TiCoSb, whose gaps reach 2.2 eV, it fell short of all 14 measured coefficients, typically by a third. Our checks add no k-points between the lines that a note describes, so a value can occasionally be off by several times what they show, above all where many bands cross near an edge, as in a supercell."}, "notes": ["Each mass is that of one parabolic band with as many electrons and the same conductivity or Seebeck coefficient.", "The values without an axis are for grains of all orientations side by side. In so low a symmetry the axes are the conductivity's principal ones, which are found anew at each doping and temperature.", "While one sign of carrier conducts, the coefficient depends on how the relaxation time changes with energy, and not on its length. The second set of values has scattering in proportion to the density of states, which in doped crystals missed measurements by more, nearly always falling short, and sometimes had the wrong sign.", "Doping only moves the Fermi level in the static crystal's bands, which is crude at 10²¹ per cm³. Phonon drag and polarons are left out, and whether the crystal can be so doped or so heated isn't calculated.", "The remaining notes are on the crystal's structure and ground state.", "The gap of a halide in r²SCAN is typically 25 to 35% too narrow, by our tests."], "caution": "Some of these results are doubtful; see the notes after them.", "structure": {"cell": {"a": 4.424, "b": 16.165, "c": 5.865, "beta": 92.67}, "sites": [["Ba", "4e", 0, 0.1726, 0.25], ["Y", "4e", 0, 0.4262, 0.25], ["F", "4e", 0, 0.882, 0.25], ["F", "8f", 0.0112, 0.3162, 0.011], ["F", "8f", 0.227, 0.4655, 0.5934]], "relaxed_in": "r²SCAN", "starting_structure": "a calculated one from the Materials Project"}, "values": {"net_doping_per_cm3": [1e+18, 1e+19, 1e+20, 1e+21], "seebeck_coefficient_microvolt_per_K": {"300 K": [-723, -525, -327, -133], "600 K": [-779, -580, -382, -184], "900 K": [-806, -607, -409, -209]}, "seebeck_coefficient_with_scattering_by_density_of_states_microvolt_per_K": {"300 K": [-694, -496, -302, -121], "600 K": [-762, -563, -365, -168], "900 K": [-791, -593, -394, -195]}, "seebeck_coefficient_by_axis_microvolt_per_K": {"best conducting": {"300 K": [-724, -526, -328, -134], "600 K": [-784, -586, -388, -190], "900 K": [-814, -615, -417, -218]}, "second": {"300 K": [-722, -523, -325, -130], "600 K": [-772, -574, -375, -175], "900 K": [-796, -597, -398, -198]}, "third": {"300 K": [-722, -524, -326, -130], "600 K": [-760, -562, -363, -158], "900 K": [-775, -576, -377, -172]}}, "conductivity_over_relaxation_time_1e18_per_ohm_m_s": {"300 K": [0.0093, 0.093, 0.92, 8.6], "600 K": [0.0078, 0.078, 0.78, 7.4], "900 K": [0.0066, 0.066, 0.66, 6.2]}, "conductivity_over_relaxation_time_by_axis_1e18_per_ohm_m_s": {"best conducting": {"300 K": [0.017, 0.17, 1.7, 16], "600 K": [0.015, 0.15, 1.5, 14], "900 K": [0.013, 0.13, 1.3, 12]}, "second": {"300 K": [0.008, 0.08, 0.79, 7.3], "600 K": [0.0065, 0.065, 0.65, 6.0], "900 K": [0.0053, 0.053, 0.53, 4.9]}, "third": {"300 K": [0.0027, 0.027, 0.27, 2.5], "600 K": [0.0021, 0.021, 0.21, 1.9], "900 K": [0.0016, 0.016, 0.16, 1.4]}}, "fermi_level_above_the_conduction_band_bottom_eV": {"300 K": [-0.16, -0.1, -0.03, 0.04], "600 K": [-0.36, -0.24, -0.12, 0.01], "900 K": [-0.59, -0.41, -0.23, -0.03]}, "conductivity_mass_in_electron_masses": {"300 K": [3.0, 3.0, 3.1, 3.3], "600 K": [3.6, 3.6, 3.6, 3.8], "900 K": [4.3, 4.3, 4.3, 4.5]}, "seebeck_mass_in_electron_masses": {"300 K": [5.9, 5.9, 5.9, 5.1], "600 K": [4.6, 4.6, 4.5, 4.2], "900 K": [3.7, 3.7, 3.7, 3.5]}, "highest_power_factor_over_relaxation_time_1e10_W_per_m_K2_s": {"300 K": 16, "600 K": 25, "900 K": 27}, "doping_at_that_power_factor_per_cm3": {"300 K": 6e+20, "600 K": 1e+21, "900 K": 1e+21}, "seebeck_coefficient_at_that_power_factor_microvolt_per_K": {"300 K": -174, "600 K": -184, "900 K": -209}, "gap_of_these_bands_eV": 8.15}, "ground_state": {"method": "r²SCAN", "program": "dft", "energy_above_hull_meV_per_atom": 8, "magnetic_order": "none"}, "notes_on_the_results": {"notes": ["The bands have a gap of 8.15 eV, against a gap of 8.16 eV without spin–orbit coupling.", "Within 0.3 eV of their bottom, the conduction bands have minima at Γ (one valley) and at the zone-boundary point k = (0, 1, 0.5) (one valley, shared by 2 bands, 0.01 eV higher). Here k is in the reciprocal axes of the conventional cell. Valleys with a barrier of under 15 meV between them count as one. Where two bands cross, the interpolation can make the crossing look like a valley.", "The sums count the calculated bands' states within 1.2 eV of the band edges, with BoltzTraP2's limit on the Fermi function's argument (fd._FD_XMAX) set to 60. For the second set, our script finds the mean squared velocity at each energy in bins of 0.005 meV, on up to eight randomly shifted k-meshes.", "BoltzTraP2 interpolated the bands from 441 k-points that symmetry leaves distinct, and misses further points near the edges by about 1 meV. The crystal's lattice planes lie up to 8.1 Å apart, so each k-point near a band edge was put on a line of 12 across the zone, at right angles to those planes. As a check, the sums were repeated with lines of half as many, and with a Fourier series that is smoother from one line to the next, each time with other random shifts. That changes the given tables of Seebeck coefficients and conductivities by 1% or less, with a coefficient's size taken as at least 86 μV/K and at most 500.", "The highest power factor is sought among the dopings of 10¹⁷ to 10²¹ per cm³ that give the coefficient the carriers' own sign, and leave the Fermi level within 0.5 eV of the gap. At 600 and 900 K it is still rising at one of those limits.", "The remaining notes are on the crystal's structure and ground state.", "Learned potentials relaxed some other structures of this formula and put them higher, and DFT didn't calculate them, so one may still be lower."]}, "run_times": {"this_property": ["r²SCAN+SOC single point with band energies, 2 runs (14 atoms, 40 k-points): 25 s (bands at 74 k-points) and 56 s (bands at 118 k-points) on 16 vCPUs.", "r²SCAN+SOC single point with band energies, 2 runs (14 atoms, 40 k-points): 38 s (bands at 145 k-points) and 46 s (bands at 146 k-points) on 16 vCPUs (Intel Xeon).", "BoltzTraP2, band interpolation and Boltzmann transport, 3 runs (14 atoms, 22 bands): from 48 s to 70 s (both of those: 441 irreducible k-points) on 4 vCPUs (AMD EPYC), summing to 2.9 min.", "BoltzTraP2, band interpolation and search for valleys (14 atoms, 22 bands, 156 irreducible k-points): 3 s on 4 vCPUs (Intel Xeon).", "Together these used 56 vCPU-minutes."]}}